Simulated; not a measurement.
{"formula": "WS2", "space_group": "R3m", "property": "point defect", "of": {"defect": "interstitial H"}, "method": {"name": "r²SCAN+rVV10 supercell at one k-point, searched from several starting structures in PBEsol, corrected for its size, and set against HSE06's band edges", "program": "VASP 6.6.1, with our DFT code for the band edges and the permittivity, and pydefect 0.10.1 for the correction", "known_error": "This sort of defect wasn't checked systematically, but donors' levels deeper than 0.1 eV were 0.4 eV from measured ones on average, and anion vacancies' 0.6 eV; formation energies were 0.5 eV off for Schottky and Frenkel pairs, nearly all in halides, and a like calculation of neutral oxygen vacancies was 0.8 eV off."}, "notes": ["Charges from +1 to −1 were calculated, in a supercell of 48 atoms whose images lie 9.6 Å apart. There, at one mean-value k-point, away from Γ, VASP relaxed 14 defect structures with PBEsol, and then, with r²SCAN+rVV10, the best at each charge that the defect held. A relaxation stops, often at its first step in the second functional, once it is predicted to gain under 4 meV more in the first or 8 meV in the second, and that gain is counted. One that runs out of steps may have up to 50 meV left. The size correction (after Kumagai and Oba) uses a static permittivity of 5.5 to 13.4 by axis.", "H₂ is taken as no richer than at 1000 K and 1 bar, and all else is at 0 K. Steam and hydrogen's other gaseous compounds are counted only as solids at 0 K, so in a crystal that hydrogen reduces easily the true formation energy is higher.", "The remaining notes are on the crystal's structure and ground state.", "The gap in r²SCAN+rVV10 is typically 20 to 30% too narrow, by our tests.", "With spin–orbit coupling a gap in r²SCAN+rVV10 is usually too narrow, so it needn't be nearer the real one than the gap without."], "caution": "Some of these results are doubtful; see the notes after them.", "values": {"host_band_gap_eV": 1.61, "stable_charges": [1, 0, -1], "transition_levels": [{"charges": "+1/0", "above_valence_band_eV": 1.11, "below_conduction_band_eV": 0.5}, {"charges": "0/-1", "above_valence_band_eV": 1.29, "below_conduction_band_eV": 0.32}], "formation_energy_with_fermi_level_at_valence_band_top_eV": {"+1": 1.48, "0": 2.59, "-1": 3.88}, "formation_energy_with_fermi_level_in_mid_gap_eV": 2.29, "growth_for_these_energies": {"favours_the_defect": "most", "chemical_potentials_from_elements_at_0_K_eV": {"H": -0.71}, "in_equilibrium_with": ["H₂ gas at 1000 K and 1 bar"]}, "unpaired_electrons": {"+1": 0, "0": 1, "-1": 0}, "capture_of_a_carrier": {"charge_before": 0, "captures": "hole", "zero_phonon_line_eV": 1.11, "relaxation_energy_eV": 0.12, "mean_phonon_energy_meV": 32, "huang_rhys_factor": 3.6, "classical_barrier_to_nonradiative_capture_eV": 2.08, "emission_peak_if_radiative_eV": 0.99, "emission_width_at_300_K_eV": 0.19}}, "structure": {"cell": {"a": 3.172, "c": 18.714}, "sites": [["W", "3a", 0, 0, 0], ["S", "3a", 0, 0, 0.2499], ["S", "3a", 0, 0, 0.4168]], "relaxed_in": "r²SCAN+rVV10", "starting_structure": "a measured one from the Crystallography Open Database"}, "ground_state": {"method": "r²SCAN+rVV10", "program": "our DFT code", "energy_above_hull_meV_per_atom": 0, "magnetic_order": "none"}, "notes_on_the_results": {"notes": ["Aligned by the mean electrostatic potential, HSE06's valence-band top lies 0.23 eV below r²SCAN+rVV10's, and its conduction-band bottom 0.20 eV above r²SCAN+rVV10's, whose gap is 1.18 eV with the supercell's settings. These values leave out spin–orbit coupling, which narrows the ground state's gap by 0.13 eV. Unless it is said below, a deep level stays put while those edges move, so its depth changes by that edge's shift.", "At a charge of +1, it has 3 W at 1.86 Å. At a charge of 0, with one unpaired electron and 58% of the atoms' spin on two W, it has 3 W at 1.89 Å. At a charge of −1, it has 3 S at 1.90 to 2.16 Å.", "At a charge of 0 the defect can capture a hole from the valence-band top, which frees 1.11 eV. The atoms then move, by 1.5 amu^½ Å in mass-weighted distance, and give 0.12 eV to phonons, so the emission peaks at 0.99 eV. By the forces that set off that motion, the phonons' mean energy is 32 meV, and so the Huang–Rhys factor is 3.6. That makes the band 0.14 eV wide at half its height in the cold, and 0.19 eV at 300 K. The two states' parabolas cross 2.1 eV up, which is the classical barrier to capture without light. Any error in HSE06's gap passes into these energies. Stiff modes rule the phonons' mean energy, so the Huang–Rhys factor is a lower bound. In our tests in GaN, this method's emission peaks were 0.15 to 0.9 eV too low.", "The charge 0 is stable by only 0.09 eV, which is within this method's error, so it may not be stable at all. Only its likeliest places were calculated, so a lower one may have been missed. Only the nearest neighbours are listed, so longer bonds may be left out."]}, "run_times": {"this_property": ["Our DFT code, r²SCAN single point, 2 runs (3 atoms): 2 s (196 k-points) and 3 s (722 k-points) on 4 vCPUs (AMD EPYC).", "Our DFT code, r²SCAN single point with band energies, 3 runs (3 atoms): from 3 s (196 k-points, bands at 37 k-points) to 4 s (196 k-points, bands at 151 k-points) on 4 vCPUs (AMD EPYC), summing to 10 s.", "Our DFT code, HSE06 single point with band energies (3 atoms, 432 k-points, bands at 2 k-points): 15 s on 16 vCPUs (AMD EPYC).", "Our DFT code, r²SCAN DFPT Γ-point phonons, permittivity and Born charges with their ground state (3 atoms, 338 k-points, further k-points of its own for the field's response): 11 s on 4 vCPUs (AMD EPYC).", "pydefect, finite-size charge corrections, 19 runs: 1 to 2 s each on 4 vCPUs (AMD EPYC), summing to 37 s.", "Its runs, timed or not, include those on the perfect crystal, and any on an element, but not those behind its hull of competing phases."]}}